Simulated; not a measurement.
{"formula": "YBiSe3", "space_group": "P2_1/m", "property": "refractive index and optical absorption", "method": {"name": "r²SCAN with spin–orbit coupling, by independent particles, with the shift that would give HSE06's gap without the coupling, and without excitons, local fields or phonons", "program": "dft", "known_error": "In our tests it missed 15 measured gaps of compounds of Tl, Pb or Bi by 0.4 eV on average, mostly too low, and eight refractive indices were 4% too high."}, "notes": ["Each transition is smeared by 0.1 eV, which limits how well an onset is placed.", "The remaining notes are on the crystal's structure and ground state.", "Without spin–orbit coupling, the gap in r²SCAN+rVV10 of a compound of Pb, Bi or Po can be far wider than the real one, as it is in PbTe and Bi₂Te₃.", "With spin–orbit coupling a gap in r²SCAN+rVV10 is usually too narrow, so it needn't be nearer the real one than the gap without."], "caution": "Some of these results are doubtful; see the notes after them.", "values": {"refractive_index_at_long_wavelengths": 3.18, "electronic_permittivity": 10.1, "refractive_index_at_589_nm": 3.56, "refractive_index_at_589_nm_by_polarisation": {"along b": 3.47, "at 39° from a": 3.43, "at 50° from c": 3.8}, "birefringence_at_long_wavelengths": 0.304, "birefringence_at_589_nm": 0.371, "abbe_number": null, "onset_of_direct_absorption_at_1_per_μm_eV": 1.31, "onset_above_band_gap_eV": 0.19, "onset_of_direct_absorption_at_10_per_μm_eV": 1.73, "direct_absorption_at_589_nm_per_μm": 14, "efficiency_of_an_ideal_solar_cell_0.5_μm_thick_by_direct_absorption_percent": 26.5}, "structure": {"cell": {"a": 7.117, "b": 4.118, "c": 10.389, "beta": 100.81}, "sites": [["Y", "2e", 0.235, 0.25, 0.4784], ["Bi", "2e", 0.3505, 0.25, 0.8555], ["Se", "2e", 0.5559, 0.25, 0.3531], ["Se", "2e", 0.748, 0.25, -0.0154], ["Se", "2e", 0.9761, 0.25, 0.6638]], "relaxed_in": "r²SCAN+rVV10", "starting_structure": "a calculated one from the Alexandria database"}, "ground_state": {"method": "r²SCAN+rVV10", "program": "dft", "energy_above_hull_meV_per_atom": 36, "magnetic_order": "none"}, "notes_on_the_results": {"notes": ["Every transition is moved up by 0.22 eV, which without the coupling would make the least direct gap 1.96 eV, as in HSE06. The coupling narrows r²SCAN's least direct gap by 0.64 eV, to 1.09 eV, which the shift makes 1.31 eV. It narrows r²SCAN's band gap by 0.80 eV, and the same change turns the 1.92 eV in HSE06 into 1.12 eV.", "Some polarisation reaches 1 per μm at 1.31 eV, and at 1.42 eV all of them do, a spread of 0.10 eV. The first polarisation lies perpendicular to the ab plane and the last at 3° from a, 89° apart.", "Up to 8 eV, the mean ε₂, smoothed, has a peak of 13 at 3.7 eV.", "Light of 589 nm lies above the direct gap, so the index there is the real part of a complex one, which we haven't tested and which can change fast with the wavelength. The mean index rises by 0.1676 from 656 to 486 nm, for an Abbe number of 15.3, which doesn't count, since the crystal absorbs at or near those wavelengths.", "Sunlight (AM1.5G) offers 43.8 mA/cm² above the band gap of 1.12 eV, of which a film 500 nm thick on a mirror, with no reflection at its front, absorbs 35.0 by direct transitions. With only the radiative loss of a perfect absorber with that gap, a film's efficiency would be 26.5%.", "Without the coupling, by the same functional and shift, absorption would reach 1 per μm at 2.05 eV, which is 0.13 eV above its band gap of 1.92 eV; the spread between polarisations would be 0.24 eV; at 589 nm the absorption would be 1.2 per μm and the index 3.63; a film's efficiency would be 20.5%."]}, "run_times": {"this_property": ["r²SCAN single point, 2 runs (10 atoms): 10 s (36 k-points) and 18 s (144 k-points) on 4 vCPUs (AMD EPYC).", "r²SCAN single point with band energies (10 atoms, 36 k-points, bands at 89 k-points): 8 s on 16 vCPUs (AMD EPYC).", "r²SCAN single point with band energies, 2 runs (10 atoms, 36 k-points): 14 s (bands at 19 k-points) and 16 s (bands at 41 k-points) on 4 vCPUs (AMD EPYC).", "HSE06 single point with band energies (10 atoms, 36 k-points, bands at 6 k-points): 33 s on 16 vCPUs (AMD EPYC).", "r²SCAN+SOC single point with band energies (10 atoms, 36 k-points, with a search for the band edges over many further k-points): 15 s on 16 vCPUs (AMD EPYC).", "r²SCAN+SOC single point with independent-particle optics (10 atoms, 120 k-points, 960-point k-mesh for the optics, 126 empty bands): 67 min on 16 vCPUs (AMD EPYC).", "r²SCAN single point with independent-particle optics (10 atoms, 120 k-points, 960-point k-mesh for the optics, 63 empty bands): 1.9 min on 16 vCPUs (AMD EPYC).", "r²SCAN single point with independent-particle optics (10 atoms, 60 k-points, 63 empty bands): 9.3 min on 4 vCPUs (AMD EPYC).", "Together these used 19 vCPU-hours."]}}